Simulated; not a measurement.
{"series": "Te on Si's site in different crystals", "what_changes": "the host, in order of its band gap", "about": "These values are gathered from the members' own records, and the series may have further members that aren't given here. A pair of members is compared in the methods that have both. The methods disagree on it if two put it in opposite orders, each by more than any stated margin, and it's otherwise too close to tell if one is within that margin. Signs are counted likewise. A percentage is null where the mean size is within the margin. Agreement between methods doesn't show that they're right.", "quantities": [{"quantity": "the donor level, at which it stops being positive, in eV below the conduction-band bottom", "methods_and_checks": ["Each member is one guest atom in a supercell at one k-point, corrected for the cell's size, and usually by a larger cell in r²SCAN, which in narrow gaps has four. With VASP its structures were searched for in PBEsol and relaxed in r²SCAN, with rVV10 where that is named. The hybrids HSE06 and DD-RSH-CAM, in our DFT code, start mainly from those and from each other's, and r²SCAN's levels are set against HSE06's band edges, so the three aren't independent. Spin–orbit coupling is left out. Where an element has several sites, members may be on different ones. A value that isn't settled is left out, and the members' own records have further doubts. On 104 measured levels r²SCAN was 14% of the gap off on average, which passed our mark. It missed on 3d metals on a site and in Ge. On 105 measured levels HSE06 was 13% of the gap off on average, which passed our mark. It missed on 3d metals on a site, on interstitials and in Ge. On 98 measured levels DD-RSH-CAM was 16% of the gap off on average, which passed our mark. It missed on 3d metals on a site, on interstitials, in Ge, on single acceptors, on interstitial hydrogen and on 3d metals. The tests of the method as it's run here weren't blind: the calculation, and our rules for which values count, were refined after results on those cases had been seen, though nothing was fitted to them. In earlier blind tests against measurement, all three passed our mark on hydrogen and missed it on single donors, and r²SCAN passed it on 3d metals and missed it on single acceptors. A level in the gap is never negative, so the tally of signs says nothing here."], "members": [{"member": "MoSi2 (P6_222)", "note": "A hydrogen-like model gives it in r²SCAN. A spread carrier makes it less sure in DD-RSH-CAM. It isn't settled in HSE06.", "r²SCAN": 0.0, "DD-RSH-CAM": 0.01}, {"member": "RuSi (P2_13)", "note": "It is probably shallower than is given in r²SCAN. A spread carrier makes it less sure in HSE06 and DD-RSH-CAM.", "r²SCAN": 0.05, "HSE06": 0.24, "DD-RSH-CAM": 0.14}, {"member": "Si (Fd-3m)", "note": "A spread carrier makes it less sure in HSE06 and DD-RSH-CAM.", "r²SCAN": 0.2, "HSE06": 0.19, "DD-RSH-CAM": 0.23}], "agreement": {"margin": 0.05, "all methods": {"on_each_member's_sign": {"agree": 1, "disagree": 0, "too_close_to_tell": 2}, "on_each_pair's_order": {"agree": 1, "disagree": 0, "too_close_to_tell": 2}}, "DD-RSH-CAM against r²SCAN": {"on_each_member's_sign": {"agree": 1, "disagree": 0, "too_close_to_tell": 2}, "on_each_pair's_order": {"agree": 2, "disagree": 0, "too_close_to_tell": 1}, "mean_difference": 0.0433, "mean_absolute_difference_as_percent_of_the_mean_size": 52.0, "mean_absolute_difference_in_changes_between_members_as_percent_of_their_mean_size": 40.0}, "HSE06 against r²SCAN": {"on_each_member's_sign": {"agree": 1, "disagree": 0, "too_close_to_tell": 1}, "on_each_pair's_order": {"agree": 0, "disagree": 0, "too_close_to_tell": 1}, "mean_difference": 0.09, "mean_absolute_difference_as_percent_of_the_mean_size": 80.0, "mean_absolute_difference_in_changes_between_members_as_percent_of_their_mean_size": 133.3}}}, {"quantity": "formation energy from the elements at 0 K, with the Fermi level in mid-gap, in eV", "methods_and_checks": ["The guest comes from its element at 0 K, and any atom that it replaces returns to its own, so no compound limits their chemical potentials. The Fermi level is in the middle of HSE06's gap, and each method has its own lowest charge there. The elements have r²SCAN's structures and magnetic orders in each method, but for weak moments and moves worth under 0.05 eV, and any change that r²SCAN found in a larger supercell is added in each. Unless it's noted otherwise, the r²SCAN and rev-vdW-DF2 values are VASP's, shifted by our DFT code's difference from it on single points in r²SCAN. The HSE06 value comes from the same code and supercells as its levels, with no dispersion forces. The rev-vdW-DF2 value comes from single points in VASP on r²SCAN's structures and spins, at each charge within 0.5 eV of the lowest in r²SCAN. HSE06's and rev-vdW-DF2's formation energies haven't been checked against measurements."], "members": [{"member": "MoSi2 (P6_222)", "r²SCAN": 4.39, "rev-vdW-DF2": 4.46}, {"member": "RuSi (P2_13)", "note": "The charge in mid-gap is +2 in r²SCAN, +1 in HSE06, +2 in rev-vdW-DF2.", "r²SCAN": 3.32, "HSE06": 3.33, "rev-vdW-DF2": 3.29}, {"member": "Si (Fd-3m)", "note": "The charge in mid-gap is +2 in r²SCAN, +2 in HSE06, +1 in rev-vdW-DF2.", "r²SCAN": 1.76, "HSE06": 1.73, "rev-vdW-DF2": 1.81}], "agreement": {"margin": 0.1, "all methods": {"on_each_member's_sign": {"agree": 3, "disagree": 0}, "on_each_pair's_order": {"agree": 3, "disagree": 0}}, "rev-vdW-DF2 against r²SCAN": {"on_each_member's_sign": {"agree": 3, "disagree": 0}, "on_each_pair's_order": {"agree": 3, "disagree": 0}, "mean_difference": 0.03, "mean_absolute_difference_as_percent_of_the_mean_size": 1.6, "mean_absolute_difference_in_changes_between_members_as_percent_of_their_mean_size": 3.8}, "HSE06 against r²SCAN": {"on_each_member's_sign": {"agree": 2, "disagree": 0}, "on_each_pair's_order": {"agree": 1, "disagree": 0}, "mean_difference": -0.01, "mean_absolute_difference_as_percent_of_the_mean_size": 0.8, "mean_absolute_difference_in_changes_between_members_as_percent_of_their_mean_size": 2.6}}}]}